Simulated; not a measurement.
{"step": "Ge–H → bare Ge + H in a nearby bond", "site": "a dangling bond on Ge, backed by two Ge and one O", "place": "0.9 Å into the Ge from interface 1, Ge(001) under GeO₂", "stack": "GeO₂ on Ge(001)", "series": ["H that leaves one passivated site, to end in a nearby bond (at H99, a dangling bond on Ge, backed by two Ge and one O) in a stack of GeO₂ on Ge(001), by the charge", "the step X–H → bare X + H in a nearby bond (X is the site's own atom), at the dangling bonds in a stack of GeO₂ on Ge(001)"], "model": "The clean cell has 193 atoms and is 11.4 × 11.4 Å in the plane. It repeats 18 Å of Ge and 11 Å of amorphous GeO₂, with no vacuum. In the plane the Ge has r²SCAN's lattice constant (a = 5.677 Å). The film is one small, fully bonded network of about 3.6 g/cm³, which stands in for the glass. The channel's atoms with one, two and three bonds to O number 4, 4 and 0 at interface 1, and 1, 4 and 3 at interface 2. The cell is one of 48 networks that were annealed by switching bonds under a model of springs, with six H atoms on chosen sorts of site. The learned potential PET-MAD relaxed the lowest, and r²SCAN chose among eight for a low energy, a clean gap, a small field in the channel and a usual density. The cell was aged until 47 anneals and pushes with PET-MAD proposed nothing that r²SCAN put 0.01 eV lower. r²SCAN then relaxed its atoms and its period. A real interface has many local structures, and this is only one.", "method": "Plane-wave PAW DFT in our DFT code, with waves that fade out about a cutoff of 510 eV and end at 561, the one k-point (¼, ¼, ¼) and 0.01 eV of Gaussian smearing. A model of springs sketched routes for this step, with its possible partners and the sides from which they meet. PET-MAD and another learned potential followed those, and proposed 2 routes. The meta-GGA r²SCAN took a single point at each one's top, and relaxed the ends of each, with all atoms free in a fixed lattice. It ran a climbing-image nudged elastic band of five inner images on 1 of them. The screened hybrid HSE06 then relaxed that route's ends and band again. The values in the double range-separated hybrid HISS are single points on HSE06's structures. The values in the GGA RPBE are single points on r²SCAN's structures. The periodic images of each stage's fitted dipole are removed by this study's own model of layered dielectrics. Every functional's start, top and end were solved with a search for lower electronic states. This is one step at one site of one model, and another mechanism can be lower. The energies have no vibrations, tunnelling or temperature.", "known_errors": "Against 10 measured activation energies of H₂'s reaction with dangling bonds and of the H's loss, with zero-point terms, HSE06 was 0.35 eV off on average (16% of their size). That missed our marks, but beat predicting no change between like cases. The others' mean misses were: HISS 0.36 eV (17%), r²SCAN 0.39 eV (18%). At the Si and Ge of a channel, its barriers counted from H₂ in the gas were on average 0.33 eV too low (21%), and its energies to free an H atom 0.48 eV too high (18%). Some of the measured barriers count from H₂ dissolved in the oxide, which could move that first error by 0.1 eV (6%) either way. Those are all in Si, SiGe, SiC or SiO₂, and no other material's, passivant's or step's energy was checked. In 162 cases drawn at random, a wider search from another seed found a top over 0.1 eV lower in r²SCAN for 11, by up to 1.05 eV (65% of its barrier). In 124 cases, VASP's r²SCAN barrier on the same structures differed by 0.01 eV on average (0.9%).", "notes": ["In r²SCAN the path passes a well of at least 0.25 eV, so it is more than one step, and only one of its tops was climbed."], "conventions": "The reaction energy is the end's less the start's. Each is this route's own local minimum, with the reactants or the products side by side, and their lowest form can lie well under it. Atoms keep their numbers in the clean stack, but for added ones and the site's own H, which follow those, and z runs across the layers. Each near atom is given in one periodic image, so a bond may cross the cell's edge. An IAO charge is an atom's charge in our DFT code's intrinsic atomic orbitals.", "bonds_in_HSE06": {"broken": ["Ge81–Ge90", "Ge91–H194"], "formed": ["Ge81–H194", "Ge90–H194"]}, "barrier_eV": {"HSE06": 1.98, "HISS": 2.26, "r²SCAN": 1.91, "RPBE": 1.61}, "reverse_barrier_eV": {"HSE06": 0.65, "HISS": 0.71, "r²SCAN": 0.65, "RPBE": 0.58}, "reaction_energy_eV": {"HSE06": 1.33, "HISS": 1.55, "r²SCAN": 1.25, "RPBE": 1.03}, "agreement_of_the_functionals": {"spread_of_the_barrier": "0.65 eV, or 33% of HSE06's barrier", "all_give_the_reaction_energy_one_sign": true}, "paths": {"HSE06": {"distance_along_it_angstrom": [0.0, 0.89, 2.02, 2.58, 3.62, 4.44, 5.36], "uncorrected_energy_eV": [0.0, 0.65, 1.07, 0.87, 1.98, 1.5, 1.33], "lengths_angstrom": {"Ge81–Ge90": [2.47, 2.5, 2.45, 2.45, 2.82, 3.27, 3.28], "Ge81–H194": [3.29, 2.63, 1.7, 1.6, 1.59, 1.71, 1.72], "Ge90–H194": [4.01, 3.12, 2.78, 2.85, 1.93, 1.63, 1.66], "Ge91–H194": [1.51, 1.52, 1.76, 1.84, 2.35, 2.97, 3.49]}}, "r²SCAN": {"distance_along_it_angstrom": [0.0, 0.97, 1.95, 2.63, 3.74, 4.62, 5.5], "uncorrected_energy_eV": [0.0, 0.73, 1.04, 0.79, 1.91, 1.39, 1.25], "lengths_angstrom": {"Ge81–Ge90": [2.47, 2.5, 2.45, 2.46, 2.83, 3.29, 3.28], "Ge81–H194": [3.3, 2.58, 1.78, 1.6, 1.59, 1.7, 1.7], "Ge90–H194": [4.0, 3.14, 2.85, 2.91, 1.93, 1.64, 1.67], "Ge91–H194": [1.51, 1.52, 1.71, 1.82, 2.35, 3.03, 3.47]}}}, "hydrogen's_vibrations_in_r²SCAN": {"moving_atoms_with_all_others_held": ["H194"], "harmonic_modes_per_cm": {"start": [589, 668, 2203], "top": ["479i", 559, 1797], "end": [583, 725, 1699]}, "zero_point_energy_to_add_eV": {"barrier": {"H": -0.068, "D": -0.048}, "reverse_barrier": {"H": -0.04, "D": -0.029}, "reaction_energy": {"H": -0.028, "D": -0.02}}}, "rates": {"about": "Estimates as (kT/h) exp(−barrier/kT), with any zero-point term above, and with no entropy or tunnelling. They are for atoms that already lie as at that end, so the supply of a reactant isn't in them. A barrier under 0.15 eV has none, nor has a path with no top between its ends, or an end that is held or that lies over a dip. The isotope ratio is from the harmonic partition functions of the modes above. An error of 0.1 eV is a factor of 18 at 125 °C, and of 6 at 400 °C.", "forward at 125 °C": {"log10_per_second": {"HSE06": -11.3, "HISS": -14.8, "r²SCAN": -10.4, "RPBE": -6.6}, "spread_in_decades": 8.2, "rate_over_that_with_D_for_every_moving_H": 2.0}, "forward at 400 °C": {"log10_per_second": {"HSE06": -1.2, "HISS": -3.3, "r²SCAN": -0.6, "RPBE": 1.6}, "spread_in_decades": 4.9, "rate_over_that_with_D_for_every_moving_H": 1.6}, "reverse at 125 °C": {"log10_per_second": {"HSE06": 5.2, "HISS": 4.4, "r²SCAN": 5.2, "RPBE": 6.1}, "spread_in_decades": 1.7, "rate_over_that_with_D_for_every_moving_H": 1.5}, "reverse at 400 °C": {"log10_per_second": {"HSE06": 8.6, "HISS": 8.1, "r²SCAN": 8.6, "RPBE": 9.1}, "spread_in_decades": 1.0, "rate_over_that_with_D_for_every_moving_H": 1.5}}, "electrons_in_HSE06": {"gap of Ge, eV": 0.67, "start": {"iao_charges": {"H194": -0.04, "Ge91": 0.62, "Ge81": -0.12, "Ge90": 0.94}}, "top": {"iao_charges": {"H194": 0.03, "Ge91": 0.51, "Ge81": -0.03, "Ge90": 0.95}, "localised orbitals over the valence edge of Ge": [{"eV": -0.67, "spin": "both", "filling": 1.0, "largest_shares": {"Ge91": 0.16, "Ge88": 0.1, "Ge81": 0.05, "O165": 0.04}}]}, "end": {"iao_charges": {"H194": -0.14, "Ge91": 0.46, "Ge81": 0.09, "Ge90": 1.09}, "localised orbitals over the valence edge of Ge": [{"eV": -0.64, "spin": "both", "filling": 1.0, "largest_shares": {"Ge91": 0.18, "Ge81": 0.09, "Ge88": 0.06, "O165": 0.04}}]}}, "ends_in_HSE06": {"start": [{"atom": "H194", "bonds_angstrom": {"Ge91": 1.51}}, {"atom": "Ge91", "bonds_angstrom": {"H194": 1.51, "O165": 1.763, "Ge81": 2.432, "Ge88": 2.454}, "bond_angles_degrees": [103.6, 104.3, 107.6, 109.6, 111.1, 119.7]}, {"atom": "Ge81", "bonds_angstrom": {"Ge91": 2.432, "Ge76": 2.445, "Ge73": 2.454, "Ge90": 2.473}, "bond_angles_degrees": [102.6, 102.6, 110.0, 110.0, 114.1, 118.0]}, {"atom": "Ge90", "bonds_angstrom": {"O158": 1.768, "O170": 1.779, "Ge81": 2.473, "Ge82": 2.475}, "bond_angles_degrees": [103.8, 108.0, 110.0, 110.1, 110.6, 114.2]}], "end": [{"atom": "H194", "bonds_angstrom": {"Ge90": 1.663, "Ge81": 1.716}, "bond_angles_degrees": [152.0]}, {"atom": "Ge91", "bonds_angstrom": {"O165": 1.798, "Ge81": 2.571, "Ge88": 2.643}, "bond_angles_degrees": [80.0, 89.0, 94.3]}, {"atom": "Ge81", "bonds_angstrom": {"H194": 1.716, "Ge76": 2.453, "Ge73": 2.459, "Ge91": 2.571}, "bond_angles_degrees": [91.7, 93.0, 107.3, 109.3, 116.7, 128.5]}, {"atom": "Ge90", "bonds_angstrom": {"H194": 1.663, "O170": 1.745, "O158": 1.746, "Ge82": 2.461}, "bond_angles_degrees": [95.4, 99.0, 105.5, 106.4, 121.0, 124.0]}]}, "near_atoms_in_HSE06_angstrom": {"start": {"H194": [-1.23, 1.52, 1.31], "Ge81": [-0.19, -0.01, -1.42], "Ge90": [1.52, -1.09, 0.0], "Ge91": [-1.82, 1.14, -0.02], "O158": [0.72, -1.66, 1.48], "O170": [2.68, 0.12, 0.59], "O165": [-3.08, -0.02, 0.39], "Ge76": [1.15, 1.48, -2.82], "Ge115": [0.81, -1.17, 3.14], "Ge73": [-1.6, -1.44, -2.82], "O148": [-0.69, -0.39, 3.54], "O145": [0.28, 3.3, 1.66], "O144": [2.05, 0.02, 3.37], "Ge95": [3.82, 1.33, -0.03], "Ge82": [2.7, -2.86, -1.26], "Ge88": [-2.99, 2.84, -1.35], "Ge92": [1.13, 4.27, 0.38], "Ge94": [-4.23, -1.24, -0.12], "O187": [-3.52, -0.14, 3.28], "O156": [-2.48, 3.36, 2.43], "Ge126": [-0.85, 3.86, 2.89], "Ge117": [-2.19, -0.25, 4.4], "Ge77": [4.03, -1.4, -2.77], "Ge70": [-3.07, 0.04, -4.16], "O134": [2.16, -4.41, 2.36]}, "top, those over 0.1 Å from the start": {"H194": [0.0, 0.0, 0.0], "Ge81": [-0.38, 0.24, -1.52], "Ge91": [-1.92, 1.22, 0.62], "O158": [0.83, -1.72, 1.47], "O165": [-3.0, -0.15, 0.25], "Ge88": [-2.92, 2.78, -1.24]}, "end, those over 0.1 Å from the start": {"H194": [0.65, -0.8, -0.91], "Ge81": [-0.54, 0.31, -1.47], "Ge90": [1.81, -1.28, 0.17], "Ge91": [-1.82, 1.16, 0.59], "O165": [-3.21, 0.04, 0.36], "Ge82": [2.83, -2.96, -1.31], "Ge88": [-2.83, 2.74, -1.26]}}, "run_times": ["r²SCAN relaxation in our DFT code (193 atoms): 119 s on 16 vCPUs (AMD EPYC).", "r²SCAN single point with a search for lower states in our DFT code, 4 runs (193 atoms): 159 to 336 s each on 16 vCPUs (AMD EPYC, Intel Xeon).", "sketches of the reaction's routes from a model of springs: 3 s on 2 vCPUs (Intel Xeon).", "searches for saddles and their ends with a learned potential, and not DFT (193 atoms): 21 s on one shared H100.", "r²SCAN single point in our DFT code, 2 runs (193 atoms): 68 to 82 s each on 16 vCPUs (Intel Xeon, Intel Xeon 6975P-C).", "r²SCAN relaxation of a reaction's end in our DFT code, 4 runs (193 atoms): 138 to 231 s each on 16 vCPUs (AMD EPYC, AMD EPYC 9755, AMD EPYC 9R45, Intel Xeon 6975P-C).", "search of the reaction's routes with the learned potential PET-MAD (193 atoms): 390 s on 16 vCPUs (AMD EPYC).", "r²SCAN elastic band in our DFT code (193 atoms): 620 s on 32 vCPUs (Intel Xeon).", "HSE06 relaxation in our DFT code (193 atoms): 317 s on 32 vCPUs (AMD EPYC).", "HSE06 single point with a search for lower states in our DFT code (193 atoms): 48 s on one H200.", "HSE06 relaxation of a reaction's end in our DFT code, 2 runs (193 atoms): 223 to 485 s each on 32 vCPUs (AMD EPYC, Intel Xeon).", "HSE06 elastic band in our DFT code (193 atoms): 5,571 s on 32 vCPUs (Intel Xeon).", "HSE06 single point with a search for lower states in our DFT code, 3 runs (193 atoms): 961 to 2,586 s each on 32 vCPUs (AMD EPYC 9755, Intel Xeon).", "HISS single point with a search for lower states in our DFT code, 3 runs (193 atoms): 921 to 1,883 s each on 32 vCPUs (AMD EPYC, AMD EPYC 9755, Intel Xeon).", "HISS single point with a search for lower states in our DFT code (193 atoms): 60 s on one H200.", "RPBE single point with a search for lower states in our DFT code, 4 runs (193 atoms): 150 to 330 s each on 16 vCPUs (AMD EPYC, AMD EPYC 9755, Intel Xeon).", "r²SCAN displacements of hydrogen in our DFT code, 3 runs (193 atoms): 317 to 455 s each on 16 vCPUs (Intel Xeon, Intel Xeon 6975P-C)."]}